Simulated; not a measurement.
{"formula": "ZnAs", "space_group": "Pbca", "property": "quasiparticle band gap", "method": {"name": "G₀W₀ from r²SCAN, without phonons or spin–orbit coupling, but for the values that name the coupling", "program": "dft", "known_error": "In our tests on 44 semiconductors without heavy atoms, none an oxide, G₀W₀ from r²SCAN missed the measured band gap by 0.15 eV on average, and was more often too wide."}, "notes": ["For the gap with spin–orbit coupling, each band edge is moved as the coupling moves it in r²SCAN.", "The DFT code gives the quasiparticle levels, and our own scripts extrapolate them in plane waves and k-points and interpolate them onto a denser mesh of k-points.", "Coordinates of k are in the reciprocal axes of the conventional cell."], "values": {"band_gap_eV": 0.88, "gap_type": "indirect", "valence_top_at": "near k = (0.45, 0, 0)", "conduction_bottom_at": "near k = (0.28, 0.24, 0.12)", "least_direct_gap_eV": 1.33, "least_direct_gap_at": "near k = (0.47, 0, 0)", "numerical_error_eV": 0.08, "quasiparticle_weight_at_valence_top": 0.77, "quasiparticle_weight_at_conduction_bottom": 0.78, "gap_between_the_same_states_in_r²SCAN_eV": 0.62, "gap_between_the_same_states_with_bare_exchange_eV": 5.6, "band_gap_with_spin_orbit_eV": 0.88, "least_direct_gap_with_spin_orbit_eV": 1.32}, "measured": ["Measured: band gap 0.9 eV (diffuse reflectance)."], "structure": {"cell": {"a": 5.676, "b": 7.24, "c": 7.563}, "sites": [["Zn", "8c", 0.0361, 0.1149, 0.1333], ["As", "8c", 0.1367, 0.5738, 0.8991]], "relaxed_in": "r²SCAN", "starting_structure": "a measured one from the Crystallography Open Database"}, "ground_state": {"method": "r²SCAN", "program": "dft", "energy_above_hull_meV_per_atom": 23, "band_gap_eV": 0.62, "magnetic_order": "none"}, "notes_on_the_results": {"notes": ["At their nearest, the two edges' k-points lie 0.30 Å⁻¹ apart.", "On 16 k-points, with the screening and the empty bands cut off at 100 eV, G₀W₀'s gap is an unconverged 0.86 eV. Extrapolating the mesh, from 8 and 16 points, changes that by −0.01 eV. Extrapolating the basis, by runs with harder PAW files and cutoffs of up to 260 eV on a coarser mesh, and by a remainder that is fitted to higher cutoffs in small cells, changes it by +0.04 eV. An edge lies between the mesh's points, where the correction is interpolated. The numerical error is about ±0.08 eV, mostly from carrying the basis's effect from the coarser mesh to the edge states.", "Spin–orbit coupling changes r²SCAN's gap by under 0.02 eV."]}, "run_times": {"this_property": ["G₀W₀@r²SCAN quasiparticle energies with their ground state, 4 runs (16 atoms): from 8 s (2 k-points, 814 bands, 100 eV screening cutoff) to 30 s (2 k-points, 1,636 bands, 165 eV screening cutoff) on 4 vCPUs (AMD EPYC), summing to 71 s.", "G₀W₀@r²SCAN quasiparticle energies with their ground state, 2 runs (16 atoms): 30 s (16 k-points, 814 bands, 100 eV screening cutoff) and 45 s (2 k-points, 3,099 bands, 260 eV screening cutoff) on 16 vCPUs (AMD EPYC).", "r²SCAN single point with band energies, 2 runs (16 atoms, 72 k-points): 8 s (bands at 2 k-points) and 9 s (bands at 5 k-points) on 4 vCPUs (AMD EPYC).", "r²SCAN+SOC single point with band energies (16 atoms, 48 k-points, with a search for the band edges over many further k-points): 47 s on 16 vCPUs (AMD EPYC).", "Together these used 38 vCPU-minutes."]}}